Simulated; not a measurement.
{"formula": "Ba3IrIn2", "space_group": "C2/c", "property": "relaxed structure and formation energy", "method": {"name": "r²SCAN", "program": "dft", "known_error": "On alloys and other crystals with few anions or none in our tests, it missed measured formation enthalpies by 0.05 eV per atom and volumes by 1.5% on average. Its competing phases and elements may have used any of our builds. Put on one zero, their energies agreed within 0.13 meV per atom in nine of ten, but about one magnetic run in fifty ended in another state."}, "notes": ["The values with spin–orbit coupling rest on a further run, with no atom moved. All the others leave it out.", "The hull is built from a list of measured and predicted phases of these elements, in the same method. Most of those were relaxed by a learned potential and then loosely by DFT, which in a few left the potential's cell as it was.", "In our tests the cohesive energies of 22 transition metals missed by 0.4 eV per atom on average, and a compound carries its elements' errors in proportion.", "The states at the Fermi level are averaged over about 0.1 eV.", "A label such as Ba1 counts that element's sites, in the structure's order.", "The formation energy is relative to bcc Ba, fcc Ir and tetragonal In.", "Our list of phases has no other structure of this formula, so none was compared."], "values": {"formation_energy_eV_per_atom": -0.404, "energy_above_hull_meV_per_atom": 89, "cohesive_energy_eV_per_atom": 3.41, "band_gap_eV": 0.0, "states_at_fermi_level_per_eV_per_atom": 0.73, "unenhanced_sommerfeld_coefficient_mJ_per_K2_per_mol_of_atoms": 1.72, "density_g_per_cm3": 6.13, "volume_Å3_per_atom": 37.66, "magnetic_order": "none", "formation_energy_with_spin_orbit_eV_per_atom": -0.397, "band_gap_with_spin_orbit_eV": 0.0, "states_at_fermi_level_with_spin_orbit_per_eV_per_atom": 0.7, "dimensions_of_bonding": 3, "is_polar": false, "nearest_neighbours_Å": {"Ir–In": 2.67, "Ba–Ir": 3.0}, "neighbours": {"Ba1": "1 Ir at 3.00 Å and 2 In at 3.55 Å", "Ba2": "1 Ir at 3.01 Å, 4 In at 3.54 to 3.67 Å and 1 Ba at 3.88 Å", "Ir": "2 In at 2.67 Å (144° apart) and 3 Ba (1 at 3.00 and 2 at 3.01 Å)", "In": "1 Ir at 2.67 Å, 1 In at 2.80 Å (Ir–In–In 146°) and 5 Ba at 3.54 to 3.67 Å"}, "lowest_mixture_of_other_formulas": [{"formula": "BaIn", "space_group": "Cmcm", "share_of_atoms": 0.667, "formation_energy_eV_per_atom": -0.579, "structure_is_from": "the Materials Project"}, {"formula": "Ba8Ir7", "space_group": "P-6m2", "share_of_atoms": 0.278, "formation_energy_eV_per_atom": -0.312, "structure_is_from": "our own calculations"}, {"formula": "BaIr2", "space_group": "P4_332", "share_of_atoms": 0.056, "formation_energy_eV_per_atom": -0.362, "structure_is_by_analogy": true}], "energy_above_that_mixture_meV_per_atom": 89}, "structure": {"cell": {"a": 11.602, "b": 10.997, "c": 7.418, "beta": 107.29}, "sites": [["Ba", "4e", 0, 0.0627, 0.25], ["Ba", "8f", 0.1501, 0.3817, 0.0431], ["Ir", "4e", 0, 0.7901, 0.25], ["In", "8f", 0.1589, 0.2851, 0.5773]], "relaxed_in": "r²SCAN", "before_relaxation": {"source": "a calculated one from the Alexandria database", "space_group": "C2/c", "cell": {"a": 11.081, "b": 12.061, "c": 7.073, "beta": 112.28}, "sites": [["Ba", "4e", 0, 0.0765, 0.25], ["Ba", "8f", 0.1745, 0.3831, 0.0606], ["Ir", "4e", 0, 0.7969, 0.25], ["In", "8f", 0.1458, 0.3061, 0.5545]]}}, "notes_on_the_results": {"notes": ["DFT reaches this structure both by itself and after a learned potential has taken the relaxation's first steps. No distortion of lower symmetry was looked for, except any that an order of spins or orbitals brings, so the crystal may be unstable against one.", "No moments survive from a start with parallel spins."]}, "run_times": {"relaxation_and_ground_state": ["The learned potential PET-MAD, first guess at the structure, which DFT may not use (12 atoms): 12 s on 4 vCPUs (Intel Xeon).", "r²SCAN single point, 3 runs (12 atoms): from 15 s (75 k-points, light settings) to 26 s (24 k-points, spin-polarised) on 4 vCPUs (Intel Xeon), summing to 60 s.", "r²SCAN single point (12 atoms, 75 k-points, spin-polarised, light settings): 25 s on 16 vCPUs (Intel Xeon).", "r²SCAN relaxation, 5 runs (12 atoms): from 6 s (40 k-points, 2 steps) to 31 s (100 k-points, 11 steps) on 16 vCPUs, summing to 95 s.", "r²SCAN single point with band energies (12 atoms, 96 k-points, bands at 152 k-points): 38 s on 16 vCPUs (Intel Xeon).", "r²SCAN single point with density of states (12 atoms, 50 k-points, 400-point k-mesh for the density of states): 20 s on 16 vCPUs (Intel Xeon).", "r²SCAN+SOC single point with density of states (12 atoms, 50 k-points, 400-point k-mesh for the density of states): 37 s on 16 vCPUs (AMD EPYC).", "Together these used 62 vCPU-minutes."]}}